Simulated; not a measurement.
{"formula": "NbV8Mo3", "space_group": "P3m1", "property": "orbital make-up of the electronic states", "method": {"name": "r²SCAN, with Löwdin's projections of the states", "program": "our DFT code", "known_error": "In our tests on 61 crystals, our DFT code and VASP agreed within 0.05 eV on a centre and 1 point on a share nine times in ten, but another choice of orbitals often changes a share by 10 to 60% of itself, and typically moves a centre by 0.1 eV, or by 0.3 for an early metal's d and 0.7 for a metal's p."}, "notes": ["Our DFT code projects the states on free atoms' orbitals, made orthogonal by Löwdin's method, and our own script averages over energy, so counts and shares are approximate.", "A shell's centre is the mean energy of the middle 80% of its filled states, over all its element's atoms, and its marks are the means around their 10% and 90% points. Its count includes its share of the bonds, so a formally empty shell has one too.", "Energies are from the Fermi level, and states are counted down to −17 eV. A shell may have gaps between its marks, so its centre is a mean and needn't be a level. Weight in a distant band can pull a mark far out, and the centre too.", "Densities of states are of both spins, and are converged to about 5%, except beside narrow peaks and in dips. Those at the Fermi level are averaged over about 0.1 eV, so beside a steep edge they take in its tail.", "The rest of the states lies in shells that aren't named, such as most elements' outer s, or in no orbital, as between the atoms. Most metals' empty p shells aren't projected on, so their neighbours' counts and shares take in part of that weight."], "values": {"filled_shells": {"Nb 4d": {"electrons_per_atom": 4.2, "centre_eV": -2.0, "lower_mark_eV": -3.7, "upper_mark_eV": -0.8}, "V 3d": {"electrons_per_atom": 4.0, "centre_eV": -1.71, "lower_mark_eV": -3.5, "upper_mark_eV": -0.5}, "Mo 4d": {"electrons_per_atom": 5.2, "centre_eV": -2.18, "lower_mark_eV": -3.7, "upper_mark_eV": -0.9}}, "states_at_the_fermi_level_per_eV_per_atom": 0.6, "mean_states_per_eV_per_atom_in_ranges_from_the_fermi_level": {"−1.5 to 0 eV": 1.27, "−0.3 to 0 eV": 0.6, "0 to 0.3 eV": 0.66, "0 to 1.5 eV": 1.09}, "shares_at_the_fermi_level_percent": {"V 3d": 66, "Mo 4d": 16, "Nb 4d": 4, "the rest": 13}, "states_at_the_fermi_level_per_eV_per_atom_of_its_element": {"Nb 4d": 0.32, "V 3d": 0.59, "Mo 4d": 0.4}}, "structure": {"cell": {"a": 4.974, "c": 8.061}, "sites": [["Nb", "1a", 0, 0, 0], ["V", "1b", "1/3", "2/3", 0.0619], ["V", "1b", "1/3", "2/3", 0.5609], ["V", "3d", 0.1639, 0.8361, 0.3144], ["V", "3d", 0.5026, 0.4974, 0.8086], ["Mo", "1a", 0, 0, 0.6211], ["Mo", "1c", "2/3", "1/3", 0.1223], ["Mo", "1c", "2/3", "1/3", 0.5014]], "relaxed_in": "r²SCAN", "starting_structure": "a calculated one from the Alexandria database"}, "ground_state": {"method": "r²SCAN", "program": "our DFT code", "energy_above_hull_meV_per_atom": 87, "magnetic_order": "none"}, "notes_on_the_results": {"notes": ["Within 1.5 eV of the Fermi level the density of states, per eV and atom and averaged over about 0.1 eV, is highest (1.79) at −1.35 eV. It stays above half of that from −2.43 to −0.48 eV, which reaches beyond those 1.5 eV. Within 1.5 eV of the Fermi level it is lowest (0.59) at −0.15 eV."]}, "run_times": {"this_property": ["Our DFT code, r²SCAN single point with density of states (12 atoms, 320 k-points, 1,800-point k-mesh for the density of states): 45 s on 16 vCPUs (Intel Xeon)."]}}